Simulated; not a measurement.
{"material": "amorphous Y₆₆Zr₁₈Si₉Hf₇ oxide", "nominal_atomic_percent": {"Hf": 2.62, "O": 62.55, "Si": 3.37, "Y": 24.72, "Zr": 6.74}, "how_its_cells_were_made": "The learned potential PET-MAD-S 1.6 cooled 6 melts of about 100 atoms (starting temperature 3500 to 4000 K) at 77 to 270 K/ps, with its pressure corrected to DFT's, to 45% of their starting temperature, and then to 300 K in a few ps. VASP, in r²SCAN+rVV10 without spin, then relaxed each glass's atoms and volume at 0 K. Springs kept the hot anions from pairing. So fast a quench leaves more disorder than a real glass has, and the composition may really crystallise or unmix.", "cell": "Number 4 of 6. One cell's values scatter about the glass's.", "atoms_in_the_cell": {"Hf": 3, "O": 62, "Si": 3, "Y": 24, "Zr": 7}, "structure": {"method": "A learned potential's quench, last relaxed in r²SCAN+rVV10 by our DFT code.", "cubic_cell_side_angstrom": 11.205, "positions_angstrom": {"Hf": [[3.59, 0.81, 9.17], [6.42, 4.05, 2.09], [2.14, 6.45, 10.0]], "O": [[2.38, 7.66, 0.47], [6.99, 8.61, 2.79], [7.92, 2.64, 9.55], [11.11, 8.78, 10.17], [3.76, 0.41, 7.09], [10.16, 2.95, 0.27], [1.24, 0.93, 5.33], [10.22, 9.58, 3.41], [4.16, 3.28, 6.05], [5.18, 9.16, 7.94], [8.96, 7.17, 4.01], [6.69, 3.78, 4.13], [7.52, 2.07, 1.97], [2.96, 5.38, 2.23], [8.4, 4.64, 1.91], [1.92, 10.65, 8.67], [10.62, 7.06, 7.58], [7.3, 5.86, 5.9], [2.17, 3.09, 0.84], [1.6, 4.98, 8.75], [5.61, 0.23, 9.23], [6.68, 11.17, 0.58], [9.89, 4.98, 9.52], [0.36, 1.4, 2.77], [9.3, 0.36, 1.33], [1.05, 10.37, 1.31], [7.56, 11.05, 3.24], [9.45, 2.71, 4.11], [9.01, 3.92, 6.64], [5.47, 7.84, 11.03], [3.33, 0.12, 11.04], [2.05, 2.17, 9.06], [2.28, 8.03, 8.75], [6.81, 9.43, 5.48], [4.59, 3.15, 1.84], [0.85, 5.5, 0.02], [6.53, 3.99, 0.01], [2.59, 2.95, 3.42], [3.86, 5.72, 10.52], [1.34, 3.34, 6.56], [5.28, 5.07, 7.94], [10.88, 5.28, 5.25], [10.56, 2.59, 8.39], [7.95, 6.06, 10.84], [6.76, 2.41, 6.69], [1.16, 7.16, 3.58], [4.5, 2.59, 9.39], [11.15, 4.27, 2.61], [8.56, 0.63, 6.24], [4.08, 8.2, 2.66], [4.21, 8.74, 5.32], [5.49, 0.6, 4.86], [3.13, 11.11, 3.39], [9.48, 9.24, 6.12], [1.27, 9.0, 5.87], [10.43, 10.94, 7.81], [4.65, 6.02, 5.51], [8.4, 8.71, 11.14], [5.88, 5.94, 1.96], [7.2, 7.43, 8.66], [10.24, 7.22, 1.45], [7.9, 10.26, 8.15]], "Si": [[7.72, 0.42, 1.71], [3.07, 3.74, 2.06], [9.07, 10.49, 7.06]], "Y": [[9.25, 7.22, 9.56], [0.6, 3.15, 4.51], [6.04, 11.13, 7.0], [3.26, 7.06, 4.29], [3.21, 9.39, 7.14], [2.33, 0.96, 1.64], [3.31, 3.82, 7.96], [1.98, 9.58, 10.72], [6.61, 9.42, 9.9], [0.96, 10.47, 3.96], [0.7, 3.49, 10.29], [0.83, 1.27, 7.49], [7.4, 1.72, 4.57], [6.11, 7.58, 6.59], [3.5, 1.49, 5.04], [10.86, 7.48, 5.19], [10.93, 4.78, 7.43], [8.77, 4.96, 4.55], [0.3, 9.0, 8.0], [6.11, 1.9, 10.61], [5.98, 5.9, 9.81], [5.22, 9.85, 3.7], [10.22, 9.46, 1.0], [7.95, 7.04, 1.61]], "Zr": [[9.96, 2.35, 2.17], [5.84, 4.42, 6.08], [8.63, 4.15, 10.86], [0.55, 6.05, 1.95], [4.26, 6.99, 1.13], [8.35, 9.14, 4.15], [8.61, 2.37, 7.68]]}}, "density": {"method": "The volume that VASP's r²SCAN+rVV10 gave after the learned potential's quench.", "known_error": "It was 4% from the measured density (root mean square) in 45 oxide glasses and dense films.", "g_per_cm3": 5.17}, "thermal_conductivity": {"method": "Calculated by the harmonic theory of Allen and Feldman, in r²SCAN+rVV10 without spin, by our plane-wave PAW DFT code. That relaxed the cell's atoms again at its volume, to 0.003 eV/Å, and found its force constants by perturbation theory, at 500 eV and Γ. They were interpolated to 4×4×4 wavevectors, with the long-ranged forces of the Born charges. A mode's diffusivity sums its couplings to the others by the heat flux, and we gave that sum's delta function a Gaussian's standard deviation of 1 meV, which is four spacings of the lower half of the modes. The modes have Bose–Einstein statistics, and the structure is frozen at every temperature. Anharmonicity, the long free paths of sound waves, any electrons' heat and a film's interfaces are left out.", "known_error": "It usually reads low, and it failed its check on films. For about 55 bulk oxide glasses at room temperature, it gave a median 0.8 of the measured value, and 0.65 to 1.1 for eight in ten. About a quarter of those were measured as diffusivities, which we multiplied by our own heat capacities. For 19 oxide and nitride films the median was 0.8 too, but that range was 0.5 to 1.6, and it predicted the changes between one laboratory's films no better than assuming none. In–Zn and In–Ga–Zn oxides read 0.45 to 0.75, and no oxide of Hf or Zr could be checked. Other temperatures are nearly unchecked, and the cold values can be much lower still, as Si₃N₄'s was at 100 K.", "at_300_k_w_per_m_k": 0.826, "along_x_y_and_z_at_300_k_w_per_m_k": [0.858, 0.826, 0.794], "by_temperature_w_per_m_k": {"100 K": 0.437, "150 K": 0.597, "200 K": 0.705, "250 K": 0.777, "300 K": 0.826, "400 K": 0.885, "500 K": 0.917, "600 K": 0.936}}, "dielectric_response": {"method": "Perturbation theory in r²SCAN+rVV10 by our DFT code, on a shifted 2×2×2 mesh, with the ions' part from the harmonic modes at Γ. One soft mode can dominate that part in a cell.", "known_error": "These weren't themselves checked against measurements. In 356 oxide cells both constants were a median 2% above those of a method in VASP, whose static constant erred by about 25% against measured oxides. That one was 1.6 to 1.8 times too high for five of nine films with much La or Zr, and only 0.4 to 0.6 of the four highest measured constants, those of Nb₂O₅, SrTa₂O₆, LaLuO₃ and a bismuth borate.", "electronic_dielectric_constant": 3.82, "static_dielectric_constant": 16.4, "mean_born_charges_e": {"Hf": 4.59, "O": -2.37, "Si": 3.23, "Y": 3.74, "Zr": 4.79}}, "notes_on_the_results": {"remarks": ["3 of the 6 melts showed Bragg peaks at first, and ended amorphous only when cooled again, faster."]}, "run_times": ["r²SCAN+rVV10 relaxation, perturbation theory with a field and Allen–Feldman sums in our DFT code (99 atoms): 696 s on 16 vCPUs (AMD EPYC)."]}